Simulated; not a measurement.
{"formula": "NaIr2Ga2", "space_group": "P4/mbm", "property": "Mössbauer parameters", "of": {"nucleus": "193Ir"}, "method": {"name": "r²SCAN", "program": "dft", "known_error": "These runs use's own PAW data, which differ from the ground state's."}, "notes": ["Spin–orbit coupling is left out, which can move the gradients at and beside Ir. In our tests it moved some heavy elements' by next to nothing, and Bi's in Bi₂Se₃ by over half."], "values": {"sites": {"Ir": {"isomer_shift_mm_per_s": -0.3, "quadrupole_splitting_mm_per_s": -5.9, "Vzz_1e21_V_per_m2": -37.0, "asymmetry": 0.46, "Vzz_axis": "along c (towards a neighbouring Ir)"}}}, "structure": {"cell": {"a": 7.367, "c": 2.847}, "sites": [["Na", "2a", 0, 0, 0], ["Ir", "4h", 0.1502, 0.6502, 0.5], ["Ga", "4g", 0.3555, 0.8555, 0]], "relaxed_in": "r²SCAN", "starting_structure": "a calculated one from the Open Quantum Materials Database"}, "ground_state": {"method": "r²SCAN", "program": "dft", "energy_above_hull_meV_per_atom": 0, "magnetic_order": "none"}, "notes_on_the_results": {"notes": ["The parameters are for atoms at rest. Velocities are for the γ ray of 73 keV. The splitting has the sign of eQVzz, for the ground level's tabulated quadrupole moment Q of +751 mb (Stone, IAEA, INDC(NDS)-0833, 2021).", "By Löwdin's projections in the DFT code, Ir's d orbitals hold 8.21 electrons, and dxy + dx²−y² − (dxz + dyz)/2 − dz² is +0.19, with z along the axis of Vzz. These counts move charge from anions to cations, so they compare only between sites with like neighbours, and to about 0.03 electron. A positive imbalance makes Vzz more positive, but uneven p orbitals, which aren't counted, often outweigh it.", "The isomer shift is against Ir metal, from the density at the nucleus by a straight line that is fitted to the measured shifts of 7 sites. So few sites make the known error itself unsure, and five of them are complex ions, which we calculated in salts of our own choice."]}, "run_times": {"this_property": ["r²SCAN single point with electric field gradients (10 atoms, 2,432 k-points): 95 s on 4 vCPUs (Intel Xeon).", "r²SCAN single point with electric field gradients on a coarser k-mesh as a check (10 atoms, 1,152 k-points): 52 s on 4 vCPUs (Intel Xeon).", "r²SCAN single point (10 atoms, 550 k-points): 36 s on 4 vCPUs (Intel Xeon).", "Together these used 12 vCPU-minutes."]}}